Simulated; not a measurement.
{"formula": "Rb2LiInBr6", "space_group": "Fm-3m", "property": "effective masses", "method": {"name": "r²SCAN+rVV10 without spin–orbit coupling or phonons, as the bare bands' conductivity masses, averaged over each edge's carriers at 300 K", "program": "The DFT code and BoltzTraP2 26.3.1", "known_error": "In our tests against HSE06 with spin–orbit coupling, r²SCAN's mean masses were 8% off for the electrons of 12 semiconductors and 13% off for the holes of nine, which were mostly too light."}, "notes": ["The distance to the next band is the least at one k-point, among the states within 0.1 eV of the edge.", "Spin–orbit coupling on its heavy atoms can change the masses markedly.", "Spin–orbit coupling splits a degenerate valence top, and in our tests on nine cubic crystals made the holes' density-of-states mass 1.8 times lighter.", "The remaining notes are on the crystal's structure and ground state.", "The gap of a halide in r²SCAN+rVV10 is typically 25 to 35% too narrow, by our tests."], "values": {"electron_mass_mₑ": 0.39, "electron_density_of_states_mass_mₑ": 0.38, "effective_density_of_conduction_states_at_300_K_per_cm3": 5.8e+18, "conduction_bottom_at": "Γ", "distance_to_the_next_conduction_band_eV": 2.93, "hole_mass_mₑ": 1.5, "hole_density_of_states_mass_mₑ": 6.0, "effective_density_of_valence_states_at_300_K_per_cm3": 3.7e+20, "valence_top_at": "Γ", "distance_to_the_next_valence_band_eV": 0.0}, "structure": {"cell": {"a": 10.697}, "sites": [["Rb", "8c", 0.25, 0.25, 0.25], ["Li", "4a", 0, 0, 0], ["In", "4b", 0.5, 0.5, 0.5], ["Br", "24e", 0.2508, 0, 0]], "relaxed_in": "r²SCAN+rVV10", "starting_structure": "a calculated one from the Alexandria database"}, "ground_state": {"method": "r²SCAN+rVV10", "program": "dft", "energy_above_hull_meV_per_atom": 13, "magnetic_order": "none"}, "notes_on_the_results": {"notes": ["Three bands meet at the valence top, to within 5 meV.", "The remaining notes are on the crystal's structure and ground state.", "Another structure of this formula, one from Alexandria in space group P2_1/c, lies 7 meV per atom below the crystal."]}, "run_times": {"this_property": ["r²SCAN+rVV10 single point with band energies, 2 runs (10 atoms, 3×3×3 k-mesh): 4 s (bands at 7 k-points) and 7 s (bands at 16 k-points) on 4 vCPUs (Intel Xeon).", "r²SCAN+rVV10 single point with band energies, 4 runs (10 atoms, 3×3×3 k-mesh): from 10 s to 13 s (both of those: bands at 320 k-points) on 16 vCPUs, summing to 46 s.", "BoltzTraP2, band interpolation and Boltzmann transport (10 atoms, 7 bands, 226 irreducible k-points): 11 s on 4 vCPUs (AMD EPYC).", "Together these used 14 vCPU-minutes."]}}